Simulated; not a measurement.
{"formula": "BaSn5", "space_group": "P6/mmm", "property": "sound speeds, the Debye temperature, and rough estimates of the thermal conductivity", "method": {"name": "Christoffel's equation for sound, starting from the crystal as relaxed in vdW-DF3-opt2", "program": "VASP 6.6.1", "run_in": "vdW-DF3-opt2", "by_quantity": ["Debye temperature, longitudinal speed of sound, transverse speed of sound: vdW-DF3-opt2, from the elastic constants"], "in_general": "The elastic constants, from strained cells in the ground state's own method, give the speeds and the Debye temperature. Cahill's model gives the conductivity of a glass, and Slack's formula a rough one for the crystal, with no scattering calculated and the anharmonicity guessed from Poisson's ratio. In our test on 51 measured crystals, with r²SCAN's elastic constants, Slack's was typically off by a factor of 2.6, either way. The ground state's own program gives the stresses. Our own scripts fit the elastic constants to them, and apply the published formulas."}, "values": {"longitudinal_sound_speed_of_a_polycrystal_in_km/s": 3.02, "shear_sound_speed_of_a_polycrystal_in_km/s": 1.58, "Debye_mean_of_the_sound_speeds_in_km/s": 1.74, "highest_sound_speed_in_any_direction_in_km/s": 3.15, "lowest_sound_speed_in_any_direction_in_km/s": 1.23, "acoustic_impedance_of_a_polycrystal_in_MRayl": 20.4, "Debye_temperature_from_the_elastic_constants_in_K": 166, "least_lattice_thermal_conductivity_at_300_K_by_Cahill's_model_in_W/(m_K)": 0.35, "lattice_thermal_conductivity_at_300_K_by_Slack's_formula_in_W/(m_K)": null}, "structure": {"cell": {"a": 5.414, "c": 7.07}, "sites": [["Ba", "1a", 0, 0, 0], ["Sn", "1b", 0, 0, 0.5], ["Sn", "4h", "1/3", "2/3", 0.2878]], "relaxed_in": "vdW-DF3-opt2", "starting_structure": "a calculated one from the Materials Project"}, "notes_on_the_results": {"notes": ["Sound, from the elastic constants by VASP's vdW-DF3-opt2: in a polycrystal 3.02 km/s lengthwise and 1.58 in shear, from a bulk modulus of 39.2 GPa, a shear modulus of 16.8 GPa and a density of 6.76 g/cm³. Its acoustic impedance is 20.4 MRayl.", "The three waves' speeds in km/s are 3.15, 1.75 and 1.23 along a; 3.10, 1.75 and 1.75 along c. Over all directions they range from 1.23 to 3.15.", "Debye temperature: 166 K, from a mean speed of 1.74 km/s, which is over the single crystal's directions and weights the slowest waves most.", "Cahill's model gives 0.35 W/(m K) at 300 K for the conductivity that its lattice would have as a glass, which is roughly the least that it could have.", "In vdW-DF3-opt2 it is a metal, whose electrons carry and scatter heat, so Slack's estimate is left out."]}, "run_times": {"this_calculation": ["The learned potential PET-OMat, finite-difference Hessian to precondition DFT's relaxation, 4 runs (6 atoms): 12 to 13 s each on 4 vCPUs (AMD EPYC), summing to 51 s.", "VASP, vdW-DF3-opt2 relaxation in a fixed cell for the elastic constants, 4 runs (6 atoms, 1,690 k-points): from 9.8 min to 28 min (both of those: 4 steps) on 16 vCPUs, summing to 74 min.", "Together these used 20 vCPU-hours."]}}